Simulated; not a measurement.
{"title": "The resistivity that dilute O adds to Hf2Si", "method": "Plane-wave PAW DFT in our DFT code, at 570 eV with a Fermi–Dirac smearing of 0.1 eV. In a small cell of 96 sites, r²SCAN relaxed each defect from one or more shaken starts with no symmetry, and the lowest end was searched for lower electronic and magnetic states in each functional but LAK, which is run without spin, and only where r²SCAN finds no moment. A moment that gains under 0.01 eV is dropped. That form, and up to two within 0.2 eV of it, were then relaxed with their symmetry held in a large cell of 192 sites at the crystal's own lattice, which chose between them. The resistivity is that of a lone defect in the infinite metal, to all orders in the large cell's self-consistent potential (on 3×3×3 k-points), and is averaged over its equivalent sites and orientations. One at.% is one defect for each 100 of the crystal's atoms. PBEsol, RPBE and LAK take the same structure, scaled to their own volume of the crystal. It's the cold, dilute limit, with no phonons, clusters or Kondo effect, and with no spin–orbit coupling unless that is named.", "our tests": "In our r²SCAN tests on about ten symmetric defects in six good metals, a denser mesh or a smearing of 0.04 eV changed the resistivity by at most 2%, and a cell of half the size by at most 4% (or 5% for one very weak scatterer). On 28 impurities' places, about twice as many fresh starts of the same kinds found nothing lower by more than about 0.01 eV, but other kinds of start often did. The functionals' spread is no bound on the error. Every guest between the sites also had a separate search, which began with it in a host atom's place. That found a lower form for about one in twelve, all in compounds, and their records give that form or tell of it. About half of all the guests between the sites also had a wider search in VASP, which led to a form lower than ours for about 4% of them, so some of the rest probably have one too. Where H, B, C, N, O, F, P, S, Cl or Ar stands for a host atom, it was also searched from farther off that site. That found a lower form or pair at about one site in five, as their records say. Other guests had that search only in a few roomy hosts. About 600 of the searched sites also had a wider search in VASP, which led to a still lower form or pair at about 4% of them, so some of the rest probably have one too.", "lab check": "This method passed its lab check on elemental metals. The main method differed from the measured residual resistivities of 67 solutes and vacancies, in 12 elemental metals, by 30% on average, where our limit for passing is 35%. The 6 vacancies were off by a factor of 1.6 on average (5 too high), and the 12 solutes in cobalt by a factor of 1.6 on average (11 too low). The worst was a magnetic solute, too low by a factor of 4.9 in r²SCAN, but within a quarter in three other functionals. The main method differed from 6 less certain values, among them Ru's only two, by a factor of 2.3 on average. We found no measurement for Rh, Ir or a compound.", "host": {"formula": "Hf2Si", "structure": "CuAl2 type", "space group": "I4/mcm (140)", "a, b and c in r²SCAN, Å": [6.556, 6.556, 5.174]}, "defects": [{"defect": "O between the sites", "the added resistivity in the dilute limit, in µΩ·cm per at.%, as a mean over directions": {"r²SCAN": 37.0, "PBEsol": 34.8, "RPBE": 37.6, "LAK": 38.0}, "the methods' range, as % of their mean": 9, "that resistivity along each axis, in r²SCAN": {"a": 46.7, "c": 17.4}, "that resistivity from the small cell, in r²SCAN": {"relaxed": 37.1, "relaxed, with spin–orbit coupling": 38.7}, "the relaxed defect, in r²SCAN": {"nearest atoms' distances from it, Å (and those of their sites in the perfect crystal)": ["4 Hf at 2.05 (1.95)"], "largest move of a host atom, Å": 0.1, "swelling of the crystal at a fixed number of sites, Å³, from the stress": 8.6}, "search": {"starts": 7, "of which ended in this form": 2, "next lowest ends, in r²SCAN": [{"eV higher, in the small cell": 0.63, "nearest atoms": {"Hf": 5}, "shortest distance, Å": 2.05}]}}, {"defect": "O bound to a vacancy on the Hf site", "the added resistivity in the dilute limit, in µΩ·cm per at.%, as a mean over directions": {"r²SCAN": 93.0, "PBEsol": 82.9, "RPBE": 90.3, "LAK": 102.0}, "the methods' range, as % of their mean": 21, "that resistivity along each axis, in r²SCAN": {"a": 121.0, "c": 37.3}, "that resistivity from the small cell, in r²SCAN": {"relaxed": 92.9, "with the host's atoms left on their sites": 93.8, "relaxed, with spin–orbit coupling": 101.0}, "the relaxed defect, in r²SCAN": {"nearest atoms' distances from it, Å (and those of their sites in the perfect crystal)": ["1 Hf at 2.00 (2.12)", "2 Hf at 2.05 (1.98)"], "largest move of a host atom, Å": 0.17, "distance from the site's middle, Å": 1.75, "swelling of the crystal at a fixed number of sites, Å³, from the stress": 2.2}, "search": {"starts": 6, "of which ended in this form": 6}}, {"defect": "O bound to a vacancy on the Si site", "the added resistivity in the dilute limit, in µΩ·cm per at.%, as a mean over directions": {"r²SCAN": 50.4, "PBEsol": 46.8, "RPBE": 48.5, "LAK": 52.5}, "the methods' range, as % of their mean": 12, "that resistivity along each axis, in r²SCAN": {"a": 59.4, "c": 32.5}, "that resistivity from the small cell, in r²SCAN": {"relaxed": 50.3, "with the host's atoms left on their sites": 48.3, "relaxed, with spin–orbit coupling": 53.6}, "the relaxed defect, in r²SCAN": {"nearest atoms' distances from it, Å (and those of their sites in the perfect crystal)": ["1 Hf at 2.07 (2.00)", "1 Hf at 2.12 (2.18)", "1 Hf at 2.13 (2.21)"], "largest move of a host atom, Å": 0.14, "distance from the site's middle, Å": 1.1, "swelling of the crystal at a fixed number of sites, Å³, from the stress": -0.1}, "search": {"starts": 6, "of which ended in this form": 6}}], "where it sits": {"about": "Each place's energy over the lowest one's, in eV, with any host atom that it replaces returned to the crystal. Vibrations are left out, and this doesn't say how much dissolves. The energies depend on the host's chemical potentials, and are given at the two outer bounds, where one of its own point defects costs nothing. A compound that forms a second phase first can stop an eV or more short of either. A functional is left out if those defects lack it, or if in it they would form by themselves. A place that is lowest at both bounds is lowest at any composition, and otherwise these don't settle it.", "at the bound that is rich in Hf": {"between the sites": {"r²SCAN": 0.0, "PBEsol": 0.0, "RPBE": 0.07}, "bound to a vacancy on the Hf site": {"r²SCAN": 4.61, "PBEsol": 4.46, "RPBE": 4.14}, "bound to a vacancy on the Si site": {"r²SCAN": 0.05, "PBEsol": 0.14, "RPBE": 0.0}}, "at the bound that is rich in Si": {"between the sites": {"r²SCAN": 0.0, "PBEsol": 0.0, "RPBE": 0.0}, "bound to a vacancy on the Hf site": {"r²SCAN": 2.39, "PBEsol": 2.44, "RPBE": 2.04}, "bound to a vacancy on the Si site": {"r²SCAN": 4.48, "PBEsol": 4.18, "RPBE": 3.99}}, "halfway between those": {"between the sites": {"r²SCAN": 0.0, "PBEsol": 0.0, "RPBE": 0.0}, "bound to a vacancy on the Hf site": {"r²SCAN": 3.5, "PBEsol": 3.45, "RPBE": 3.05}, "bound to a vacancy on the Si site": {"r²SCAN": 2.27, "PBEsol": 2.16, "RPBE": 1.96}}}, "series": ["The resistivity of O between the sites in conductors for wiring", "The resistivity of foreign atoms between the sites of Hf2Si", "The resistivity of O in place of an atom in conductors for wiring", "The resistivity of foreign atoms on the Hf site of Hf2Si", "The resistivity of foreign atoms on the Si site of Hf2Si"], "structures, in r²SCAN": {"crystal": {"primitive vectors, Å": [[0.0, 0.0, -5.1742], [3.278, -3.278, -2.5871], [-3.278, -3.278, 2.5871]], "atoms, Å": ["Hf 1.0281 -4.3061 -2.5871", "Hf -1.0281 -4.3061 0", "Hf -1.0281 -2.2499 -2.5871", "Hf 1.0281 -2.2499 -5.1742", "Si 0 0 -1.2936", "Si 0 0 -3.8807"], "supercell, in primitive vectors": [[4, -2, 2], [2, -2, -2], [2, 2, 2]]}, "O between the sites": {"place in the crystal, Å": [0.0, -3.278, -1.294], "nearest atoms, from there": ["O 0 0 0", "Hf 1.081 -1.081 -1.36", "Hf -1.081 -1.081 1.36", "Hf -1.081 1.081 -1.36", "Hf 1.081 1.081 1.36", "Si 0 3.296 0", "Si 0 -3.296 0", "Si -3.296 0 0", "Si 3.296 0 0", "Hf 2.29 2.29 -1.321", "Hf -2.29 2.29 1.321", "Hf -2.29 -2.29 -1.321", "Hf 2.29 -2.29 1.321", "Hf 1.03 1.03 -3.857", "Hf -1.03 -1.03 -3.857", "Hf 1.03 -1.03 3.857", "Hf -1.03 1.03 3.857", "Si 0 3.296 -2.593", "Si 0 -3.296 2.593", "Si 0 -3.296 -2.593", "Si -3.296 0 -2.593", "Si 0 3.296 2.593", "Si 3.296 0 -2.593", "Si -3.296 0 2.593", "Si 3.296 0 2.593"]}, "O bound to a vacancy on the Hf site": {"place in the crystal, Å": [1.028, -4.306, -2.587], "nearest atoms, from there": ["O -0.855 0.855 1.267", "Hf -1.938 1.938 -0.021", "Si -1.042 -2.208 -1.264", "Si 2.208 1.042 -1.264", "Si -1.047 -2.31 1.286", "Si 2.31 1.047 1.286", "Hf 1.188 -1.188 -2.563", "Hf 1.196 -1.196 2.556", "Hf -2.084 -0.055 2.636", "Hf 0.055 2.084 2.636", "Hf 0 2.078 -2.645", "Hf -2.078 0 -2.645", "Hf 1.216 -3.301 0.003", "Hf 3.301 -1.216 0.003", "Hf 1.268 3.322 -0.018", "Hf -3.322 -1.268 -0.018", "Si -1.02 4.288 -1.284", "Si -4.288 1.02 -1.284", "Si -1.021 4.29 1.285", "Si -4.29 1.021 1.285", "Si -1.038 -2.257 -3.881", "Si 2.257 1.038 -3.881", "Si -1.036 -2.267 3.882", "Si 2.267 1.036 3.882", "Hf -2.068 -4.509 -0.006", "Hf 4.509 2.068 -0.006"]}, "O bound to a vacancy on the Si site": {"place in the crystal, Å": [0.0, 0.0, -1.294], "nearest atoms, from there": ["O 0.401 1.009 0.146", "Si -0.022 -0.033 -2.666", "Hf -0.955 2.219 1.256", "Si -0.015 -0.046 2.723", "Hf 2.174 1.058 1.301", "Hf 2.197 -1.028 -1.301", "Hf -2.218 1.016 -1.314", "Hf -2.244 -1.06 1.309", "Hf -1.039 -2.275 -1.305", "Hf 1.017 -2.279 1.314", "Hf 1.029 2.28 -1.356", "Hf -4.275 1.016 1.288", "Hf 4.279 -1.018 1.284", "Hf -2.246 1.029 3.871", "Hf 2.25 1.027 -3.87", "Hf -4.288 -1.024 -1.293", "Hf 4.287 1.025 -1.295", "Hf 2.258 -1.027 3.875", "Hf 1.019 -4.301 -1.289", "Hf -1.026 2.258 -3.88", "Si -3.248 3.269 0.001", "Hf 1.026 2.252 3.889", "Hf 1.031 -2.261 -3.888", "Hf -1.03 -4.311 1.292", "Hf -2.266 -1.036 -3.888", "Si 3.266 -3.27 -0.003"]}}, "run_times": ["r²SCAN relaxation of the perfect crystal in our DFT code (6 atoms): 41 s on 8 vCPUs (AMD EPYC).", "r²SCAN relaxations from several starts, without symmetry, in our DFT code, 3 runs (96 to 97 atoms): 7,476 to 16,592 s each on 16 vCPUs (Intel Xeon, Intel Xeon 6975P-C).", "r²SCAN search for lower electronic states in our DFT code, in which at least one calculation stopped for want of memory, 2 runs: 1,593 to 2,472 s each on 16 vCPUs (Intel Xeon, Intel Xeon 6975P-C).", "r²SCAN search for lower electronic states in our DFT code, 2 runs (96 to 97 atoms): 42 to 106 s each on one H100.", "PBEsol stresses of the perfect crystal, for its volume, in our DFT code (6 atoms): 52 s on 8 vCPUs (AMD EPYC).", "PBEsol search for lower electronic states in our DFT code, in which at least one calculation stopped for want of memory, 2 runs: 379 to 1,132 s each on 16 vCPUs (Intel Xeon, Intel Xeon 6975P-C).", "PBEsol search for lower electronic states in our DFT code, 2 runs (96 to 97 atoms): 28 to 39 s each on one H100.", "RPBE stresses of the perfect crystal, for its volume, in our DFT code (6 atoms): 54 s on 8 vCPUs (AMD EPYC).", "RPBE search for lower electronic states in our DFT code, 2 runs (96 to 97 atoms): 931 to 2,097 s each on 16 vCPUs (AMD EPYC 9755, Intel Xeon).", "r²SCAN relaxation in our DFT code, in which at least one calculation stopped for want of memory, 3 runs: 187 to 669 s each on 16 vCPUs (AMD EPYC 9755, Intel Xeon 6975P-C, Intel Xeon Platinum 8259CL).", "r²SCAN relaxation in our DFT code, 3 runs (192 to 193 atoms): 24 to 59 s each on one H100.", "r²SCAN residual resistivity in our DFT code, 6 runs (96 to 193 atoms): 493 to 1,547 s each on 16 vCPUs (AMD EPYC 9755, Intel Xeon, Intel Xeon 6975P-C, Intel Xeon Platinum 8488C).", "PBEsol residual resistivity in our DFT code (193 atoms): 888 s on 16 vCPUs (Intel Xeon 6975P-C).", "RPBE residual resistivity in our DFT code (193 atoms): 953 s on 16 vCPUs (Intel Xeon 6975P-C).", "LAK stresses of the perfect crystal, for its volume, in our DFT code (6 atoms): 79 s on 8 vCPUs (AMD EPYC).", "LAK residual resistivity in our DFT code, in which at least one calculation stopped for want of memory, 3 runs: 12 to 348 s each on 16 vCPUs (AMD EPYC, AMD EPYC 9755, Intel Xeon).", "LAK residual resistivity in our DFT code, 3 runs (192 to 193 atoms): 42 to 55 s each on one H100.", "r²SCAN+SOC residual resistivity in our DFT code, in which at least one calculation stopped for want of memory, 3 runs: 4 to 71 s each on 16 vCPUs (AMD EPYC 9R45, Intel Xeon, Intel Xeon 6975P-C).", "r²SCAN+SOC residual resistivity in our DFT code, 3 runs (96 to 97 atoms): 66 to 150 s each on one H100.", "r²SCAN single point on the perfect supercell in our DFT code, 2 runs (96 to 192 atoms): 45 to 100 s each on 16 vCPUs (AMD EPYC).", "PBEsol single point on the perfect supercell in our DFT code (192 atoms): 104 s on 16 vCPUs (AMD EPYC).", "RPBE single point on the perfect supercell in our DFT code (192 atoms): 92 s on 16 vCPUs (Intel Xeon).", "r²SCAN stresses of the perfect crystal, for its volume, in our DFT code (6 atoms): 52 s on 8 vCPUs (AMD EPYC).", "r²SCAN search for lower electronic states in our DFT code (96 atoms): 2,563 s on 16 vCPUs (Intel Xeon 6975P-C).", "PBEsol search for lower electronic states in our DFT code (96 atoms): 1,839 s on 16 vCPUs (Intel Xeon Platinum 8488C).", "r²SCAN residual resistivity in our DFT code, in which at least one calculation stopped for want of memory, 2 runs: 205 to 227 s each on 16 vCPUs (AMD EPYC 9755, Intel Xeon 6975P-C).", "r²SCAN residual resistivity in our DFT code, 2 runs (192 atoms): 46 to 50 s each on one H100.", "PBEsol residual resistivity in our DFT code, in which at least one calculation stopped for want of memory, 2 runs: 96 to 299 s each on 16 vCPUs (AMD EPYC 9R45, Intel Xeon Platinum 8488C).", "PBEsol residual resistivity in our DFT code, 2 runs (192 atoms): 39 to 40 s each on one H100.", "RPBE residual resistivity in our DFT code, in which at least one calculation stopped for want of memory, 2 runs: 4 to 203 s each on 16 vCPUs (Intel Xeon 6975P-C, Intel Xeon Platinum 8488C).", "RPBE residual resistivity in our DFT code, 2 runs (192 atoms): 40 to 52 s each on one H100.", "RPBE search for lower electronic states in our DFT code, in which at least one calculation stopped for want of memory: 828 s on 16 vCPUs (Intel Xeon).", "RPBE search for lower electronic states in our DFT code (96 atoms): 38 s on one H100."]}